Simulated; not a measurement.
{"formula": "CaRh2PdB", "space_group": "P4/mmm", "property": "Bader charges", "method": {"name": "r²SCAN, with Bader's analysis of the density", "program": "our DFT code", "known_error": "In our tests on over 100 crystals, our DFT code's and VASP's mean charges of an element differed by 0.01 e in the median, and by about 0.3 e at most, in perchlorates, where our DFT code's match a calculation with all the electrons."}, "notes": ["A Bader charge is not an oxidation state: in a salt it's usually smaller, and in an alloy it also counts how the atoms share the space.", "Our own script averages the atoms' charges, and gives any maximum of the density on a bond between two like atoms of a non-metal or metalloid to those atoms.", "Electrons between the atoms, as in an electride, count as an atom's unless the density has a maximum there."], "caution": "The crystal's structure or ground state is in some doubt; see the notes after the results.", "values": {"mean_charges_e": {"Ca": 1.35, "Rh": -0.45, "Pd": -0.4, "B": -0.05}, "mean_basin_volumes_Å3": {"Ca": 11.7, "Rh": 18.6, "Pd": 18.3, "B": 6.8}}, "structure": {"cell": {"a": 4.177, "c": 4.245}, "sites": [["Ca", "1a", 0, 0, 0], ["Rh", "2e", 0, 0.5, 0.5], ["Pd", "1c", 0.5, 0.5, 0], ["B", "1d", 0.5, 0.5, 0.5]], "relaxed_in": "r²SCAN", "starting_structure": "a calculated one from the Alexandria database"}, "ground_state": {"method": "r²SCAN", "program": "our DFT code", "energy_above_hull_meV_per_atom": 98, "magnetic_order": "ferromagnetic", "kind_of_order_is_decided_in_this_method": false}, "notes_on_the_results": {"notes": ["The remaining notes are on the crystal's structure and ground state.", "The magnetic order is undecided, since the lowest states are too close to rank with confidence. DFT often gives a metal weak moments that the real one lacks, so this one's may not be real."]}, "run_times": {"this_property": ["Our DFT code, r²SCAN single point with Bader charges (5 atoms, 1,152 k-points, spin-polarised): 29 s on 4 vCPUs (AMD EPYC)."]}}